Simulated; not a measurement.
{"material": "amorphous SiO₂/largely crystalline HfO₂ with an oxide layer of 75% Ce and 25% Eu", "family": "dipole layers between amorphous silica and largely crystalline hafnia", "design": {"dopant": "Eu", "codopant": "Ce", "share": 75}, "added_cations_1e14_per_cm2": {"Ce": 5.44, "Eu": 1.81}, "method": "Learned potentials made this structure. NEP89 quenched the two films, and PET-MAD relaxed them, and then, with every mass set to 25 u, melted the middle of the stack at 5000 K, held it at 3200 K for 4.5 ps, cooled it to 1400 K in 9 ps and then to 100 K, and relaxed it. r²SCAN in VASP at 420 eV (PAW, Γ point, dipole correction) then relaxed it for up to 12 steps, towards 0.12 eV/Å. Atoms tagged 0 stayed where the potentials put them, and those tagged 2 moved as one body. A threshold shift is the vacuum step of a blank, which is the same stack with a layer of HfO₂, less this stack's. The learned potential is poor for open 4f shells, so it melted Y in place of Eu, and only the DFT relaxation tells the two apart. There Eu is trivalent, with its 4f electrons held in the core, so their levels are left out of the gap. Our DFT code has no PAW file of Eu, Gd or Yb with 4f in the core, so VASP calculated these cells. The undoped ones are our DFT code's.", "check_against_measurements": "This method missed its check: for six elements, differences between mean shifts were 0.32 V off, where 0.25 was allowed and predicting no change gives 0.44. That supports a large change's direction, and not its size. The other quantities are unchecked. No measured shift was compared for Ce. No measured shift was compared for Eu.", "limits": "There is no silicon channel, gate metal or fixed charge, and the layer was put at the interface by hand. The potentials have no explicit long-range electrostatics. PET-MAD's energies favour large dipoles more than r²SCAN's do, so it probably exaggerates differences between layers. The slab's free faces can set its gap. The melt's height is fixed by an assumed volume for each oxide, which the added thickness mostly repeats.", "note": "This is one small glass. Its step scatters from glass to glass by 0.6 to 1.2 V, depending on the layer, so only the mean of many is a prediction. A state's shares are of its weight inside VASP's PAW spheres, and another division would give other shares.", "zero_of_the_shifts": "The blank only adds HfO₂ to HfO₂, which should shift nothing, yet its vacuum step lies 0.26 ± 0.05 V from that of the stack with no layer, for an unknown cause. So the zero of these shifts is unsure by about that much, and those from the blank were mostly more negative than the measured ones.", "threshold_shift_of_all_cells_V": {"mean": -0.483, "standard_error": 0.062, "cells": 123, "mean_from_the_stack_with_no_layer": -0.203}, "r2SCAN": {"vacuum_step_hafnia_less_silica_eV": -1.435, "slab_gap_eV": 1.455, "highest_filled_state_shares": {"O": 0.88, "Si": 0.0, "Hf": 0.04, "Ce": 0.01, "Eu": 0.06}, "lowest_empty_state_shares": {"O": 0.01, "Si": 0.0, "Hf": 0.0, "Ce": 0.98, "Eu": 0.0}, "threshold_shift_V": 0.408, "largest_force_left_eV_per_angstrom": 0.169, "dopants": {"Ce": {"effective_coordination_number": 4.96, "oxygen_bond_angstrom": 2.253, "share_of_its_oxygens_on_Si": 0.21, "share_of_its_oxygens_on_Hf": 0.67}, "Eu": {"effective_coordination_number": 5.39, "oxygen_bond_angstrom": 2.334, "share_of_its_oxygens_on_Si": 0.46, "share_of_its_oxygens_on_Hf": 0.38}}, "Si_O_Si_bridges": 44, "oxygens_on_one_Si": 8, "O_O_bonds": 0}, "structure_from_the_learned_potentials": {"cell_angstrom": [10.5, 10.5, 30.0], "elements": "O Si O Si O O O O O O Si O Si O O O O Si O Si O O O Si O O Si O O O O Si Si Si O O Si O Si O O O O O O O Si Si Si O Si O Si Si O Si O O O O Si O Si Si O O O O O O Si O O Hf O O O O O O O Hf O O Hf O O Hf Hf Hf Hf O O O O O Hf O O O O O Hf O Hf Hf Hf O Hf O Hf Hf O O O Hf O Hf Hf O O O O Hf O O O O O O Hf O O Hf O O Hf O O Hf Hf O O O Ce Eu Ce O O O O O O O O O O O Ce Eu O O O Ce O Ce Ce", "tags": "10001100010110110101101110011001111100011100111000100111100001000000010011211212221112221112221121211221212112211211211221221222211222112112221111111111111111111111111", "positions_angstrom": [[1.213, 3.369, 10.395], [8.499, 0.38, 6.689], [6.005, 5.307, 8.282], [9.253, 5.872, 7.224], [8.217, 2.043, 11.806], [7.022, 3.566, 10.044], [2.183, 1.842, 8.47], [8.112, 10.235, 8.132], [0.698, 2.908, 6.55], [6.451, 8.968, 9.659], [9.8, 2.844, 7.397], [1.14, 8.607, 11.906], [0.997, 1.965, 9.605], [5.594, 0.103, 7.663], [9.626, 2.836, 19.352], [7.295, 9.452, 12.158], [1.512, 9.627, 8.139], [6.844, 8.317, 11.084], [10.091, 1.973, 8.733], [9.423, 7.524, 9.921], [4.484, 4.149, 10.166], [7.318, 10.379, 5.677], [6.56, 1.008, 9.97], [4.514, 3.769, 11.773], [8.157, 7.315, 10.925], [7.854, 5.862, 6.392], [1.434, 7.113, 6.375], [9.857, 9.098, 10.056], [2.681, 8.014, 10.078], [1.994, 0.681, 6.11], [9.397, 4.352, 7.763], [1.602, 7.256, 11.063], [0.237, 9.828, 11.236], [1.622, 4.246, 11.751], [9.812, 10.353, 12.464], [5.634, 7.395, 11.595], [5.011, 2.874, 6.474], [5.503, 6.865, 6.174], [4.252, 7.87, 6.182], [6.335, 9.925, 15.777], [4.297, 7.3, 13.845], [0.956, 0.67, 10.63], [9.069, 6.907, 8.488], [4.816, 9.271, 5.466], [0.186, 6.687, 10.47], [5.079, 4.994, 12.664], [6.893, 2.228, 10.999], [2.5, 8.381, 8.53], [2.096, 2.129, 6.866], [8.59, 2.023, 6.667], [5.432, 6.554, 12.983], [5.71, 4.23, 5.893], [5.738, 3.947, 9.158], [7.307, 0.723, 15.602], [8.124, 0.537, 14.177], [8.479, 9.746, 13.246], [0.328, 4.181, 12.69], [1.685, 7.072, 7.995], [0.053, 6.23, 6.256], [9.991, 10.393, 6.383], [1.025, 9.971, 6.609], [5.529, 2.502, 11.907], [6.66, 10.376, 8.845], [6.28, 5.552, 6.681], [3.852, 8.416, 7.649], [5.303, 1.534, 5.592], [3.381, 3.003, 6.44], [5.571, 2.79, 8.019], [1.128, 8.597, 5.78], [0.222, 6.188, 14.859], [5.718, 0.02, 6.04], [2.946, 6.941, 5.689], [3.083, 5.057, 15.494], [6.34, 1.262, 20.361], [6.442, 9.239, 22.714], [6.385, 5.385, 18.775], [0.35, 0.817, 18.26], [6.439, 3.992, 22.715], [6.769, 3.038, 19.619], [8.192, 3.666, 24.526], [8.192, 8.917, 24.527], [4.69, 5.106, 23.009], [8.274, 4.123, 14.199], [2.851, 2.705, 18.671], [10.137, 0.915, 20.265], [9.94, 9.24, 22.711], [1.198, 1.224, 24.474], [8.19, 10.355, 23.001], [9.825, 2.157, 17.049], [2.901, 1.221, 20.265], [1.135, 3.936, 19.349], [9.944, 1.265, 22.52], [4.692, 1.224, 24.473], [2.938, 3.993, 22.716], [8.377, 6.194, 16.09], [4.504, 7.706, 20.41], [4.692, 10.354, 23.002], [4.713, 10.443, 20.901], [1.189, 3.664, 24.534], [9.792, 7.817, 17.673], [1.555, 7.795, 19.718], [6.441, 6.516, 22.524], [2.94, 7.77, 24.105], [8.11, 5.6, 20.783], [2.94, 2.517, 24.101], [4.743, 3.915, 19.186], [9.941, 2.519, 24.102], [1.332, 10.465, 20.919], [4.957, 9.225, 19.172], [1.186, 8.917, 24.528], [1.191, 5.104, 23.008], [10.399, 6.057, 16.846], [2.497, 9.329, 16.195], [2.943, 1.27, 22.514], [8.167, 0.493, 20.828], [2.866, 6.496, 20.414], [4.686, 3.664, 24.529], [6.294, 6.581, 20.385], [2.886, 3.443, 16.624], [9.944, 3.989, 22.715], [8.184, 1.227, 24.471], [1.222, 5.306, 20.898], [1.197, 6.476, 24.478], [1.189, 10.356, 23.0], [8.362, 3.717, 17.144], [2.945, 6.52, 22.521], [2.939, 9.244, 22.719], [9.94, 6.516, 22.524], [8.192, 6.476, 24.479], [5.711, 6.306, 16.184], [8.216, 4.299, 19.082], [6.439, 1.266, 22.515], [4.692, 8.913, 24.527], [6.442, 7.768, 24.106], [2.164, 5.842, 11.624], [4.548, 2.429, 20.537], [9.941, 7.772, 24.103], [8.387, 0.793, 16.796], [4.728, 5.238, 20.869], [6.439, 2.518, 24.099], [8.193, 5.106, 23.006], [4.691, 6.473, 24.483], [1.24, 2.405, 20.605], [4.861, 3.67, 17.202], [6.706, 4.282, 15.663], [4.279, 0.208, 16.544], [9.896, 7.409, 20.147], [6.863, 6.453, 13.749], [8.818, 8.43, 14.091], [1.665, 6.982, 17.106], [9.846, 9.345, 19.784], [6.429, 2.082, 15.496], [10.449, 2.086, 15.278], [3.142, 1.785, 15.765], [4.785, 8.468, 17.325], [2.98, 5.147, 18.935], [0.86, 3.916, 17.258], [2.989, 3.48, 12.243], [7.0, 7.806, 16.718], [9.565, 2.498, 13.373], [3.181, 10.303, 18.698], [5.859, 0.43, 18.591], [10.006, 5.431, 18.859], [3.415, 7.068, 15.786], [6.826, 8.133, 19.22], [1.174, 9.194, 17.808], [9.046, 6.211, 13.757]]}, "structure_after_r2SCAN": {"cell_angstrom": [10.5, 10.5, 30.0], "elements": "O Si O Si O O O O O O Si O Si O O O O Si O Si O O O Si O O Si O O O O Si Si Si O O Si O Si O O O O O O O Si Si Si O Si O Si Si O Si O O O O Si O Si Si O O O O O O Si O O Hf O O O O O O O Hf O O Hf O O Hf Hf Hf Hf O O O O O Hf O O O O O Hf O Hf Hf Hf O Hf O Hf Hf O O O Hf O Hf Hf O O O O Hf O O O O O O Hf O O Hf O O Hf O O Hf Hf O O O Ce Eu Ce O O O O O O O O O O O Ce Eu O O O Ce O Ce Ce", "tags": "10001100010110110101101110011001111100011100111000100111100001000000010011211212221112221112221121211221212112211211211221221222211222112112221111111111111111111111111", "positions_angstrom": [[1.175, 3.39, 10.382], [8.499, 0.38, 6.689], [6.005, 5.307, 8.282], [9.253, 5.872, 7.224], [8.134, 2.031, 11.924], [6.991, 3.57, 10.097], [2.183, 1.842, 8.47], [8.112, 10.235, 8.132], [0.698, 2.908, 6.55], [6.448, 8.984, 9.694], [9.8, 2.844, 7.397], [1.19, 8.628, 11.887], [0.999, 1.978, 9.594], [5.594, 0.103, 7.663], [9.844, 2.621, 19.478], [7.349, 9.402, 12.205], [1.512, 9.627, 8.139], [6.868, 8.302, 11.098], [10.091, 1.973, 8.733], [9.44, 7.519, 9.914], [4.451, 4.126, 10.135], [7.318, 10.379, 5.677], [6.594, 1.015, 9.969], [4.47, 3.745, 11.739], [8.17, 7.31, 10.894], [7.854, 5.862, 6.392], [1.434, 7.113, 6.375], [9.898, 9.091, 10.034], [2.704, 7.987, 10.069], [1.994, 0.681, 6.11], [9.397, 4.352, 7.763], [1.622, 7.258, 11.061], [0.281, 9.829, 11.199], [1.591, 4.253, 11.739], [9.852, 10.355, 12.427], [5.686, 7.373, 11.656], [5.011, 2.874, 6.474], [5.503, 6.865, 6.174], [4.252, 7.87, 6.182], [6.692, 9.528, 15.953], [4.506, 7.214, 13.987], [0.981, 0.688, 10.623], [9.069, 6.907, 8.488], [4.816, 9.271, 5.466], [0.202, 6.691, 10.483], [5.035, 4.974, 12.612], [6.859, 2.214, 11.038], [2.5, 8.381, 8.53], [2.096, 2.129, 6.866], [8.59, 2.023, 6.667], [5.547, 6.461, 13.005], [5.71, 4.23, 5.893], [5.738, 3.947, 9.158], [7.555, 0.402, 15.766], [8.294, 0.294, 14.296], [8.602, 9.6, 13.225], [0.29, 4.17, 12.682], [1.685, 7.072, 7.995], [0.053, 6.23, 6.256], [9.991, 10.393, 6.383], [1.025, 9.971, 6.609], [5.461, 2.465, 11.901], [6.66, 10.376, 8.845], [6.28, 5.552, 6.681], [3.852, 8.416, 7.649], [5.303, 1.534, 5.592], [3.381, 3.003, 6.44], [5.571, 2.79, 8.019], [1.128, 8.597, 5.78], [0.349, 5.937, 14.97], [5.718, 0.02, 6.04], [2.946, 6.941, 5.689], [3.33, 4.822, 15.6], [6.574, 1.035, 20.463], [6.674, 9.03, 22.8], [6.623, 5.181, 18.851], [0.601, 0.642, 18.356], [6.671, 3.783, 22.801], [6.977, 2.807, 19.701], [8.424, 3.457, 24.612], [8.424, 8.709, 24.613], [4.922, 4.898, 23.095], [8.349, 3.86, 14.383], [3.054, 2.514, 18.801], [10.357, 0.699, 20.359], [10.172, 9.031, 22.796], [1.43, 1.015, 24.56], [8.422, 10.146, 23.087], [10.052, 1.972, 17.144], [3.104, 1.022, 20.379], [1.333, 3.718, 19.471], [10.176, 1.057, 22.606], [4.924, 1.015, 24.559], [3.17, 3.784, 22.802], [8.544, 5.992, 16.2], [4.722, 7.463, 20.5], [4.924, 10.145, 23.088], [4.951, 10.226, 21.007], [1.421, 3.455, 24.62], [9.968, 7.558, 17.825], [1.796, 7.556, 19.784], [6.673, 6.308, 22.61], [3.172, 7.561, 24.191], [8.324, 5.375, 20.878], [3.172, 2.308, 24.187], [4.955, 3.683, 19.302], [10.173, 2.311, 24.188], [1.556, 10.259, 21.008], [5.134, 9.023, 19.313], [1.418, 8.708, 24.614], [1.423, 4.896, 23.094], [10.569, 5.829, 16.94], [2.761, 9.117, 16.315], [3.175, 1.061, 22.599], [8.402, 0.282, 20.922], [3.097, 6.262, 20.503], [4.919, 3.455, 24.615], [6.503, 6.336, 20.495], [3.06, 3.26, 16.756], [10.176, 3.78, 22.801], [8.416, 1.018, 24.557], [1.462, 5.087, 20.988], [1.429, 6.268, 24.563], [1.422, 10.147, 23.086], [8.579, 3.5, 17.272], [3.177, 6.311, 22.607], [3.171, 9.036, 22.805], [10.172, 6.307, 22.61], [8.425, 6.267, 24.565], [5.876, 6.019, 16.259], [8.432, 4.062, 19.204], [6.671, 1.058, 22.601], [4.924, 8.705, 24.613], [6.674, 7.559, 24.192], [2.147, 5.839, 11.65], [4.778, 2.188, 20.616], [10.173, 7.563, 24.189], [8.676, 0.567, 16.907], [4.951, 5.001, 20.958], [6.671, 2.31, 24.185], [8.425, 4.897, 23.092], [4.923, 6.264, 24.569], [1.453, 2.197, 20.715], [5.063, 3.406, 17.324], [6.834, 3.999, 15.84], [4.586, 0.085, 16.629], [10.139, 7.183, 20.232], [7.002, 6.233, 13.699], [9.083, 8.223, 13.875], [1.816, 6.787, 17.16], [10.109, 9.15, 19.831], [6.504, 1.639, 15.762], [10.622, 1.961, 15.361], [3.294, 1.624, 15.88], [4.999, 8.19, 17.494], [3.218, 4.944, 19.01], [1.054, 3.717, 17.382], [2.943, 3.462, 12.218], [7.162, 7.506, 16.975], [9.692, 2.291, 13.396], [3.418, 10.109, 18.818], [6.147, 0.148, 18.718], [10.21, 5.208, 18.97], [3.634, 6.865, 15.905], [7.041, 7.899, 19.374], [1.399, 9.003, 17.907], [9.171, 5.986, 13.804]]}, "run_times": ["melt and quench of 2 cells with the learned potential PET-MAD, 64 runs (167 atoms): 2,068 to 5,262 s each on 4 vCPUs (AMD EPYC, Intel Xeon).", "r²SCAN relaxation in VASP, 128 runs (167 atoms): 1,281 to 13,931 s each on 16 vCPUs (AMD EPYC, Intel Xeon).", "HSE06 single point in VASP, 4 runs (167 atoms): 1,666 to 3,541 s each on 16 vCPUs (AMD EPYC, Intel Xeon)."]}